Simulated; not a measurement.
{"reaction": "[Zn(H₂O)₆]²⁺ + C₅H₇NO₄²⁻ ⇌ [Zn(C₅H₇NO₄)(H₂O)₄] + 2 H₂O", "what": "Binding of C₅H₇NO₄²⁻, to give Zn(II) with 1 × L-glutamate, at a net charge of 0", "ligand": {"name": "L-glutamate", "as_a_neutral_molecule": "C₅H₉NO₄", "SMILES_without_its_movable_protons,_and_with_its_donors_numbered": "[NH2:1][C@@H](CCC([O-:4])=[O:5])C([O-:2])=[O:3]"}, "about": "An equilibrium in water at 25 °C and infinite dilution, of the sort that decides what wet etches, cleans and polishes dissolve and keep in solution. A complex here has one central atom, and is given in its lowest form found, with whatever number of bound waters that has. Ions and ligands are crossed to fill series, so many of these species would really precipitate, polymerise or react further, or form too slowly to be seen, and none of that is considered.", "series": ["Binding of C₅H₇NO₄²⁻, to give M(II) with 1 × L-glutamate, at a net charge of 0", "Binding of L, with a charge of −2, to give Zn(II) with 1 × L, at a net charge of 0", "Binding of C₅H₇NO₄²⁻, to give Zn(II) with n × L-glutamate, at a net charge of +2 − 2n"], "method": {"solvent": "There are two models of the water, both inside a continuum. The fuller one gives each solute 12 explicit outer waters, beyond any that are bound to its centre. The other has no outer waters. The continuum has no hydrogen bonds, and hydrates small or highly charged ions too weakly, so without outer waters a reaction that neutralises charge is often too favourable by many powers of ten.", "structures": "The learned potential OrbMol-v2, with a cheap continuum and corrections from DFT, searched the number of bound waters, the donors, the protons' places, the shape and the conformation. The lowest forms were then relaxed in B3LYP-D4 by PySCF, in C-PCM water with SMD's radii, with def2-SVP on H to F, def2-TZVP on heavier atoms (less the main groups' f functions), and diffuse functions on N, chalcogens and halogens. They were ranked by their free energy in ωB97M-V, the main method, less 8 kJ/mol for each bound water, which is our estimate of its gain from outer waters. The lowest was given outer waters, as were any close second and any likely form with one or two more bound waters, which may last only among outer ones. The lowest of those was then taken, by that method and the potential's vibrations, or by DFT's own where those were in doubt. It's used in every method. The model with no outer waters uses the form from which that cluster was begun, which needn't be its own lowest. Except under its clusters, a species is described below as it is with no outer waters.", "outer_waters": "The learned potential searched about 250 arrangements of the outer waters on that form, and B3LYP-D4 relaxed the whole of the likeliest cluster in which the solute keeps its protons and ligands. Its vibrations are from one-sided differences of DFT's forces, less the potential's estimate of their anharmonic error. A solute X has the chemical potential of X(H₂O)₁₂, less that of (H₂O)₁₂ at a twelfth of the liquid's concentration. One minimum so stands for the liquid's many arrangements. Bound waters may come off as it relaxes, which leaves more than 12 outer ones, and those further ones are subtracted at water's own chemical potential. The solute's conformation isn't searched again among the waters, so it may keep an inner hydrogen bond that they would really open. A free ligand, or an ion with only water's ligands, usually has the mean of two or three independent searches. Any CCSD(T) value with outer waters is ωB97M-V's, plus what CCSD(T) changes in the reaction without them, in which each proton is for this counted as H₃O⁺ less H₂O. There is none if a species has another form among the waters.", "free_energies": "All methods share the terms for nuclear motion: a rigid rotor with B3LYP-D4's unscaled harmonic vibrations, from differences of its forces, with Grimme's free-rotor entropy for modes under about 100 cm⁻¹. Small imaginary wavenumbers, which waters' nearly free turns often give, count as real. The terms include the spin's multiplicity and the symmetry number, which for a complex and its clusters is that of its donors on the nearest ideal polyhedron, halved if it's chiral and its ligand isn't. A linear complex has the whole molecule's, if that is larger. Other forms, conformers and orbital degeneracy aren't counted. Solutes are at 1 mol/L, and water is the pure liquid.", "energies": "Final energies are single points by PySCF, in the def2-TZVPD basis with density fitting, in SMD's continuum of water at 25 °C, with SMD18's radii for Br and I and at least 2 Å for each metal. Elements past Kr have def2's scalar-relativistic core potentials, and there is no other relativity, no spin–orbit coupling and no counterpoise correction. The second continuum is C-PCM, with 1.2 times the van der Waals radii (1.32 Å for H, and at least 2.4 Å for metals) and no surface tensions. The values in a vacuum are on the same structures. There most ions with two or more negative charges don't bind their last electrons, which only the basis holds in.", "water": "With outer waters, a water molecule's chemical potential is the step from (H₂O)₁₂ to (H₂O)₁₃, by the means of about 16 searches of each. Without them, it's that of one molecule in the continuum, at 55.34 mol/L.", "properties": "Charges, spins and Wiberg's bond orders are of ωB97M-V's orbitals in SMD, in intrinsic atomic orbitals that are built on the free atoms' Hartree–Fock orbitals. The frontier levels are that calculation's too, where the lowest empty one is often a diffuse state, and the dipole is about the centre of mass.", "tests": "Of 464 species that were searched again with twice the starts, 13 came out over 14 kJ/mol lower with outer waters, which is 2.5 powers of ten in a constant, and 13 as much higher. The largest fall was 25 kJ/mol. Of 925 searches of outer waters on ions that had several, 1 ended over 25 kJ/mol above their middle one, or the lower of two. Such a stray is left out, but wouldn't be noticed in a complex with a ligand, which nearly always has only one. In 189 reactions with no outer waters, ωB97M-V/def2-QZVPPD was 2.9 kJ/mol from the main method on average (4.2% of their free energies' mean size). In 189 reactions with no outer waters, ωB97M-V by Psi4 was 0.9 kJ/mol from the main method on average (1.3% of their free energies' mean size).", "runs": "The runs below include those on rival forms, whose warnings needn't apply to the forms that are used."}, "results": [{"model": "with 12 outer waters", "equation": "[Zn(H₂O)₆]²⁺ + C₅H₇NO₄²⁻ ⇌ [Zn(C₅H₇NO₄)(H₂O)₄] + 2 H₂O", "known_error": "Against 553 binding constants that were measured, or follow from measured constants, ωB97M-V's values with 12 outer waters were 2.5 powers of ten off on average (50% of their mean size), with a mean error of +1.8. The other methods' average misses were: PBE0-D3(BJ) 3.3, r²SCAN-D4 2.9, CCSD(T) 2.5 (on 131). Between like-charged cases that differ only in the ion or the ligand, the 2741 changes were off by 67% of their measured mean size, and 92% of the 1754 of a power of ten or more had the right sign. Within one oxidation state, the 2708 changes were off by 67% of their measured mean size, and 92% of the 1736 of a power of ten or more had the right sign. The check of ωB97M-V, whose marks were 2 powers of ten, 50% and 85%, was missed. For the 172 with a ligand that we class, like this one, as binding by two donors, the mean error was +2.3, with a standard deviation of 1.8. For the 77 with this case's charges, the mean error was +2.1, with a standard deviation of 2.1. For the 45 with this ion, the mean error was +2.7, with a standard deviation of 2.1. For the 4 with this ligand, the mean error was +2.7.", "scatter": "Independent searches of one solute's outer waters scatter by about 6 kJ/mol, which here is a standard deviation of about 1.3 in the value.", "log₁₀ K of binding": {"ωB97M-V": 8.5, "PBE0-D3(BJ)": 10.0, "r²SCAN-D4": 9.1}, "agreement": "The 3 methods agree in sign, and span 1.5, or 18% of ωB97M-V's value. They share the structures and the model of the water, whose errors aren't in that spread."}, {"model": "with no outer waters", "equation": "[Zn(H₂O)₆]²⁺ + C₅H₇NO₄²⁻ ⇌ [Zn(C₅H₇NO₄)(H₂O)₃] + 3 H₂O", "known_error": "Against 553 binding constants that were measured, or follow from measured constants, ωB97M-V's values with no outer waters were 9.3 powers of ten off on average (185% of their mean size), with a mean error of +9.3. The other methods' average misses were: PBE0-D3(BJ) 10.0, r²SCAN-D4 10.1, LC-ωPBE-D3(BJ) 10.4, CCSD(T) 9.1 (on 188). Between like-charged cases that differ only in the ion or the ligand, the 2741 changes were off by 121% of their measured mean size, and 93% of the 1754 of a power of ten or more had the right sign. Within one oxidation state, the 2708 changes were off by 120% of their measured mean size, and 93% of the 1736 of a power of ten or more had the right sign. The check of ωB97M-V, whose marks were 2 powers of ten, 50% and 85%, was missed. For the 172 with a ligand that we class, like this one, as binding by two donors, the mean error was +9.8, with a standard deviation of 4.6. For the 77 with this case's charges, the mean error was +10.2, with a standard deviation of 3.4. For the 45 with this ion, the mean error was +8.0, with a standard deviation of 5.3. For the 4 with this ligand, the mean error was +13.5.", "log₁₀ K of binding": {"ωB97M-V": 16.4, "PBE0-D3(BJ)": 18.7, "r²SCAN-D4": 17.2, "LC-ωPBE-D3(BJ)": 19.5}, "agreement": "The 4 methods agree in sign, and span 3.1, or 19% of ωB97M-V's value. They share the structures and the model of the water, whose errors aren't in that spread.", "in_another_continuum": {"ωB97M-V in C-PCM": 22.0}}], "free_energy's_parts_kJ_per_mol": {"ωB97M-V energy in a vacuum": -1395.6, "ωB97M-V SMD solvation": 1322.5, "B3LYP-D4 nuclear motion, with spin and symmetry": -20.7, "total with no outer waters": -93.8, "ωB97M-V change to the model with outer waters": 45.4, "total with 12 outer waters": -48.4}, "species": [{"species": "[Zn(H₂O)₆]²⁺", "spin": "singlet", "coordination_number": 6, "shape": "octahedral", "bonds_to_the_centre": [{"donor": "H₂O", "B3LYP-D4_lengths_Å": [2.12, 2.12, 2.121, 2.125, 2.128, 2.128], "ωB97M-V_bond_orders": [0.11, 0.11, 0.11, 0.11, 0.11, 0.11]}], "ωB97M-V_charges_e": {"Zn": 1.58, "H₂O, on average": 0.07}, "most_positive_proton": {"on": "O", "ωB97M-V_charge_e": 0.436, "B3LYP-D4_bond_length_Å": 0.971}, "ωB97M-V_levels_eV": {"highest filled": -12.048, "lowest empty": 0.319}, "ωB97M-V_dipole_D": 6.14, "ωB97M-V_SMD_solvation_energy_kJ_per_mol": -912.2, "B3LYP-D4_zero_point_energy_kJ_per_mol": 382.4, "B3LYP-D4_symmetric_stretch_of_the_bonds_to_the_centre_cm⁻¹": 347, "symmetry_number": 24, "searched": {"relaxations by the learned potential": 264, "constitutions ranked by DFT": 9, "forms that DFT began to relax": 6}, "other_forms": [{"form": "[Zn(H₂O)₅]²⁺", "spin": "singlet", "shape": "trigonal bipyramidal", "donors": {"H₂O": 5}, "free_energy_above_it_with_no_outer_waters_kJ_per_mol": {"ωB97M-V": 15.4, "PBE0-D3(BJ)": 12.4, "r²SCAN-D4": 18.5, "LC-ωPBE-D3(BJ)": 10.0}}], "its_clusters_with_outer_waters": [{"hydrogen_bonds_given_to_the_outer_waters": 12, "hydrogen_bonds_taken_from_them": 5, "ωB97M-V_charge_on_them_e": 0.56, "B3LYP-D4_bonds_to_the_centre_Å": {"H₂O": [2.102, 2.126, 2.15, 2.161, 2.169, 2.171]}, "ωB97M-V_chemical_potential_less_that_with_no_outer_waters_kJ_per_mol": -14.2}, {"hydrogen_bonds_given_to_the_outer_waters": 12, "hydrogen_bonds_taken_from_them": 5, "ωB97M-V_charge_on_them_e": 0.54, "B3LYP-D4_bonds_to_the_centre_Å": {"H₂O": [2.125, 2.137, 2.139, 2.141, 2.162, 2.184]}, "ωB97M-V_chemical_potential_less_that_with_no_outer_waters_kJ_per_mol": -15.3}, {"hydrogen_bonds_given_to_the_outer_waters": 11, "hydrogen_bonds_taken_from_them": 4, "ωB97M-V_charge_on_them_e": 0.56, "B3LYP-D4_bonds_to_the_centre_Å": {"H₂O": [2.119, 2.123, 2.126, 2.138, 2.162, 2.198]}, "ωB97M-V_chemical_potential_less_that_with_no_outer_waters_kJ_per_mol": -17.9}]}, {"species": "C₅H₇NO₄²⁻", "spin": "singlet", "most_positive_proton": {"on": "N", "ωB97M-V_charge_e": 0.292, "B3LYP-D4_bond_length_Å": 1.022}, "ωB97M-V_most_negative_donor's_charge_e": -0.79, "ωB97M-V_levels_eV": {"highest filled": -8.97, "lowest empty": 1.193}, "ωB97M-V_dipole_D": 11.01, "ωB97M-V_SMD_solvation_energy_kJ_per_mol": -866.5, "B3LYP-D4_zero_point_energy_kJ_per_mol": 330.0, "symmetry_number": 1, "searched": {"relaxations by the learned potential": 220, "constitutions ranked by DFT": 1, "forms that DFT began to relax": 5}, "its_clusters_with_outer_waters": [{"hydrogen_bonds_given_to_the_outer_waters": 0, "hydrogen_bonds_taken_from_them": 9, "ωB97M-V_charge_on_them_e": -0.71, "ωB97M-V_chemical_potential_less_that_with_no_outer_waters_kJ_per_mol": -39.1}, {"hydrogen_bonds_given_to_the_outer_waters": 1, "hydrogen_bonds_taken_from_them": 10, "ωB97M-V_charge_on_them_e": -0.72, "ωB97M-V_chemical_potential_less_that_with_no_outer_waters_kJ_per_mol": -47.2}, {"hydrogen_bonds_given_to_the_outer_waters": 1, "hydrogen_bonds_taken_from_them": 10, "ωB97M-V_charge_on_them_e": -0.74, "ωB97M-V_chemical_potential_less_that_with_no_outer_waters_kJ_per_mol": -45.8}]}, {"species": "[Zn(C₅H₇NO₄)(H₂O)₃]", "spin": "singlet", "coordination_number": 5, "shape": "trigonal bipyramidal", "opposite_each_other": ["H₂O and carboxyl O (like atom 2) of C₅H₇NO₄"], "bonds_to_the_centre": [{"donor": "carboxyl O (like atom 2) of C₅H₇NO₄", "B3LYP-D4_lengths_Å": [2.067], "ωB97M-V_bond_orders": [0.13]}, {"donor": "amine N of C₅H₇NO₄", "B3LYP-D4_lengths_Å": [2.071], "ωB97M-V_bond_orders": [0.18]}, {"donor": "H₂O", "B3LYP-D4_lengths_Å": [2.022, 2.079, 2.157], "ωB97M-V_bond_orders": [0.15, 0.12, 0.1]}], "ωB97M-V_charges_e": {"Zn": 1.56, "C₅H₇NO₄": -1.64, "H₂O, on average": 0.03}, "most_positive_proton": {"on": "O", "ωB97M-V_charge_e": 0.44, "B3LYP-D4_bond_length_Å": 0.972}, "ωB97M-V_levels_eV": {"highest filled": -9.786, "lowest empty": 0.432}, "ωB97M-V_dipole_D": 31.36, "ωB97M-V_SMD_solvation_energy_kJ_per_mol": -363.7, "B3LYP-D4_zero_point_energy_kJ_per_mol": 534.9, "symmetry_number": 1, "searched": {"relaxations by the learned potential": 528, "constitutions ranked by DFT": 63, "forms that DFT began to relax": 16}, "other_forms": [{"form": "[Zn(C₅H₇NO₄)(H₂O)₂]", "spin": "singlet", "shape": "trigonal bipyramidal", "donors": {"amine N of C₅H₇NO₄": 1, "carboxyl O (like atom 4) of C₅H₇NO₄": 1, "carboxyl O (like atom 2) of C₅H₇NO₄": 1, "H₂O": 2}, "free_energy_above_it_with_no_outer_waters_kJ_per_mol": {"ωB97M-V": -15.8, "PBE0-D3(BJ)": -11.8, "r²SCAN-D4": -8.9, "LC-ωPBE-D3(BJ)": -16.3}}, {"form": "[Zn(C₅H₇NO₄)(H₂O)]", "spin": "singlet", "shape": "tetrahedral", "donors": {"amine N of C₅H₇NO₄": 1, "carboxyl O (like atom 4) of C₅H₇NO₄": 1, "carboxyl O (like atom 2) of C₅H₇NO₄": 1, "H₂O": 1}, "free_energy_above_it_with_no_outer_waters_kJ_per_mol": {"ωB97M-V": -4.5, "PBE0-D3(BJ)": -3.9, "r²SCAN-D4": 5.3, "LC-ωPBE-D3(BJ)": -11.2}}], "B3LYP-D4_harmonic_wavenumbers_cm⁻¹": "34 45 66 85 88 99 107 131 140 143 147 182 193 215 231 244 267 297 340 352 398 407 414 430 434 466 494 547 574 576 595 606 684 712 716 792 832 895 918 960 998 1067 1078 1099 1126 1160 1224 1230 1322 1336 1355 1377 1409 1424 1437 1450 1561 1581 1586 1588 1612 1629 2543 3049 3059 3088 3109 3119 3479 3543 3745 3748 3799 3819 3824", "B3LYP-D4_atoms_Å": "Zn 0.000 0.000 0.000; N -0.217 -1.610 1.285; C -0.980 -2.691 0.615; C -2.451 -2.712 1.072; C -3.267 -1.436 0.823; C -3.733 -1.217 -0.621; O -4.330 -2.152 -1.203; O -3.531 -0.073 -1.153; C -0.849 -2.572 -0.920; O -1.143 -3.565 -1.609; O -0.460 -1.451 -1.398; H 0.728 -1.937 1.501; H -0.639 -1.364 2.184; H -0.545 -3.665 0.883; H -2.944 -3.571 0.595; H -2.444 -2.918 2.155; H -4.192 -1.511 1.419; H -2.739 -0.544 1.189; O -1.498 1.277 -0.459; O 0.804 1.276 1.541; O 1.687 0.540 -1.090; H 1.940 -0.107 -1.770; H 0.235 1.356 2.324; H -1.722 1.889 0.259; H 0.980 2.189 1.260; H 2.494 0.717 -0.578; H -2.362 0.762 -0.693", "forms_compared_with_outer_waters": {"about": "Each is from its own search, and as DFT left it. Their free energies are by ωB97M-V and the learned potential's vibrations, and are unsure by about 10 kJ/mol. ", "forms": [{"form": "[Zn(C₅H₇NO₄)(H₂O)₄]", "spin": "singlet", "shape": "octahedral", "donors": {"amine N of C₅H₇NO₄": 1, "carboxyl O (like atom 2) of C₅H₇NO₄": 1, "H₂O": 4}, "free_energy_kJ_per_mol": 0}, {"form": "[Zn(C₅H₇NO₄)(H₂O)₃]", "spin": "singlet", "shape": "trigonal bipyramidal", "donors": {"amine N of C₅H₇NO₄": 1, "carboxyl O (like atom 2) of C₅H₇NO₄": 1, "H₂O": 3}, "free_energy_kJ_per_mol": 5}, {"form": "[Zn(C₅H₇NO₄)(H₂O)₂]", "spin": "singlet", "shape": "trigonal bipyramidal", "donors": {"amine N of C₅H₇NO₄": 1, "carboxyl O (like atom 4) of C₅H₇NO₄": 1, "carboxyl O (like atom 2) of C₅H₇NO₄": 1, "H₂O": 2}, "free_energy_kJ_per_mol": 12}]}, "its_clusters_with_outer_waters": [{"its_form_in_this_cluster": {"form": "[Zn(C₅H₇NO₄)(H₂O)₄]", "spin": "singlet", "shape": "octahedral", "donors": {"amine N of C₅H₇NO₄": 1, "carboxyl O (like atom 2) of C₅H₇NO₄": 1, "H₂O": 4}}, "hydrogen_bonds_given_to_the_outer_waters": 5, "hydrogen_bonds_taken_from_them": 7, "ωB97M-V_charge_on_them_e": -0.18, "B3LYP-D4_bonds_to_the_centre_Å": {"carboxyl O (like atom 2) of C₅H₇NO₄": [2.1], "amine N of C₅H₇NO₄": [2.138], "H₂O": [2.124, 2.153, 2.156, 2.18]}, "ωB97M-V_chemical_potential_less_that_with_no_outer_waters_kJ_per_mol": -41.5}], "the_first_cluster's_B3LYP-D4_atoms_Å": "Zn 0.000 0.000 0.000; N -2.082 -0.228 0.430; C -2.930 0.344 -0.639; C -3.836 1.489 -0.144; C -3.144 2.678 0.536; C -2.229 3.531 -0.340; O -2.676 3.970 -1.437; O -1.065 3.789 0.091; C -2.082 0.787 -1.843; O -2.667 0.980 -2.936; O -0.832 0.945 -1.680; H -2.269 -1.226 0.525; H -2.298 0.187 1.338; H -3.596 -0.441 -1.025; H -4.437 1.837 -0.992; H -4.543 1.053 0.579; H -2.588 2.358 1.428; H -3.937 3.357 0.894; O 2.007 0.268 -0.641; O 0.179 1.782 1.200; O -0.013 -1.858 -1.140; O 0.644 -1.108 1.730; H 2.401 1.086 -0.257; H 2.174 0.339 -1.612; H 0.131 1.649 2.167; H -0.375 2.569 0.922; H 0.642 -2.505 -0.837; H 0.191 -1.706 -2.106; H 1.464 -1.602 1.578; H 0.834 -0.503 2.493; O 2.659 2.650 0.615; H 1.764 2.386 0.944; H 2.422 3.329 -0.060; O -5.282 1.352 -3.539; H -4.360 1.130 -3.255; H -5.853 0.780 -3.004; O 0.576 2.525 -3.383; H 0.050 1.950 -2.773; H -0.049 3.251 -3.627; O 1.343 4.252 -1.248; H 1.250 3.653 -2.020; H 0.465 4.177 -0.806; O 0.600 -1.418 -3.728; H 1.390 -0.842 -3.645; H -0.043 -0.834 -4.195; O -6.794 3.704 -0.170; H -7.496 4.365 -0.255; H -6.248 3.805 -0.990; O -5.224 3.920 -2.409; H -4.310 3.922 -2.028; H -5.301 3.039 -2.842; O -1.311 4.487 -3.717; H -1.763 4.364 -2.841; H -0.930 5.377 -3.680; O 1.009 0.802 3.627; H 1.896 1.244 3.584; H 0.804 0.691 4.567; O 3.391 2.119 3.260; H 4.174 1.546 3.281; H 3.312 2.408 2.324; O -0.954 0.531 -5.018; H -0.282 1.217 -4.846; H -1.629 0.717 -4.320; O 2.501 0.584 -3.321; H 3.411 0.761 -3.605; H 1.980 1.392 -3.528"}], "run_times": ["a search by a learned potential (OrbMol-v2, with a cheap continuum), with single points by B3LYP-D4 in C-PCM water in PySCF, 2 runs (3 to 22 atoms): 18 to 226 s each on 8 vCPUs (AMD EPYC).", "relaxation of the likeliest forms by B3LYP-D4 in C-PCM water, in PySCF, 2 runs (17 to 19 atoms): 288 to 412 s each on 8 vCPUs (AMD EPYC).", "a search by a learned potential (OrbMol-v2, with a cheap continuum), with single points and forces by B3LYP-D4 in C-PCM water in PySCF (19 atoms): 164 s on 8 vCPUs (AMD EPYC).", "relaxation of the likeliest forms by B3LYP-D4 in C-PCM water, in PySCF (3 atoms): 17 s on 4 vCPUs (AMD EPYC).", "vibrations by B3LYP-D4 in C-PCM water, in PySCF (3 atoms): 5 s on 4 vCPUs (AMD EPYC).", "def2-TZVPD single points in PySCF, in four functionals in SMD water, and in ωB97M-V also in C-PCM and a vacuum, 11 runs (3 to 24 atoms): 11 to 1,019 s each on 4 vCPUs (AMD EPYC).", "vibrations by B3LYP-D4 in C-PCM water, in PySCF, 6 runs (16 to 27 atoms): 155 to 1,087 s each on 16 vCPUs (AMD EPYC, Intel Xeon).", "a search of outer waters by a learned potential (OrbMol-v2, with a cheap continuum), 9 runs (53 to 66 atoms): 602 to 2,116 s each on 32 vCPUs (AMD EPYC, Intel Xeon).", "relaxation with outer waters by B3LYP-D4 in C-PCM water, in PySCF, 7 runs (53 to 60 atoms): 706 to 975 s each on 16 vCPUs (AMD EPYC, Intel Xeon).", "vibrations with outer waters by B3LYP-D4 in C-PCM water, in PySCF, 16 runs (53 to 66 atoms): 1,609 to 3,916 s each on 32 vCPUs (AMD EPYC, Intel Xeon).", "def2-TZVPD single points in PySCF, in three functionals in SMD water, 6 runs (53 to 55 atoms): 1,024 to 1,275 s each on 16 vCPUs (AMD EPYC, Intel Xeon).", "a search by a learned potential (OrbMol-v2, with a cheap continuum), with single points by B3LYP-D4 in C-PCM water in PySCF, 2 runs (17 to 33 atoms): 163 to 517 s each on 16 vCPUs (AMD EPYC, Intel Xeon).", "relaxation of the likeliest forms by B3LYP-D4 in C-PCM water, in PySCF, 2 runs (33 atoms): 809 to 903 s each on 16 vCPUs (AMD EPYC, Intel Xeon).", "a search by a learned potential (OrbMol-v2, with a cheap continuum), with single points and forces by B3LYP-D4 in C-PCM water in PySCF (33 atoms): 1,214 s on 16 vCPUs (AMD EPYC).", "def2-TZVPD single points in PySCF, in four functionals in SMD water, and in ωB97M-V also in C-PCM and a vacuum, 3 runs (27 to 30 atoms): 837 to 903 s each on 8 vCPUs (AMD EPYC, Intel Xeon).", "a search for forms with more bound waters by a learned potential (OrbMol-v2, with a cheap continuum), with single points by B3LYP-D4 in C-PCM water in PySCF (30 atoms): 126 s on 8 vCPUs (Intel Xeon).", "def2-TZVPD single points in PySCF, in three functionals in SMD water, 3 runs (60 to 66 atoms): 1,252 to 1,496 s each on 32 vCPUs (AMD EPYC, Intel Xeon).", "relaxation with outer waters by B3LYP-D4 in C-PCM water, in PySCF, 2 runs (63 to 66 atoms): 731 to 1,307 s each on 32 vCPUs (AMD EPYC)."]}